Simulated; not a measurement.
{"formula": "PdSeO3", "space_group": "P2_1/m", "property": "lattice thermal conductivity", "of": {"temperature_K": 600}, "method": {"name": "the phonons' Boltzmann equation with three-phonon, four-phonon and isotope scattering, and wave-like tunnelling between branches, on forces from r²SCAN+rVV10", "program": "The DFT code, phono3py 4.13 and FourPhonon 1.3, with our own scripts for the force constants", "known_error": "In our test of r²SCAN+rVV10 near 300 K on 14 crystals of layers or chains, and none of molecules, it was typically a factor of 1.4 from the measured value, and mostly too high."}, "notes": ["The conductivity is a mean over directions, for the perfect lattice as it is at 0 K, whether or not that survives to this temperature.", "The force constants were fitted to the forces in 142 randomly displaced supercells, with Born charges found by perturbation theory with r²SCAN.", "Across weak bonds the value is the least sure: in three layered crystals, other random supercells moved it by 11 to 24%, and the ratio of the best direction to the worst by up to 37%.", "The strongest bonds set the cubic forces' share, which says little of a loosely held atom.", "The carriers' medians are weighted by the heat that each mode carries, and that of the free path needn't be the product of the other two. These medians follow whichever modes still carry the heat, so more scattering can raise them.", "The carriers' speed along a direction is only its part that way, and the figures that name no direction are of the mean.", "Branches are counted from the lowest at each wavevector.", "The phonons' mesh has 1,053 wavevectors, and a listed mode's share of the heat is that of all its equivalent wavevectors together. The modes nearest Γ also stand for the longer waves that the mesh misses, so their shares, and those of the lowest frequencies, depend on the mesh.", "Tunnelling between branches is in the conductivity, and is left out of the shares of the heat and of the medians.", "The grains' walls are taken to scatter every phonon. The values by axis within one grain have the bulk crystal's tunnelling.", "An element's sites are numbered in the order in which the structure lists them.", "Wavevectors q are in the reciprocal axes of the conventional cell.", "The remaining notes are on the crystal's structure and ground state.", "In our tests on compounds of Rh, Ir, Pd, Pt or Au with oxygen or a halogen, the gap in r²SCAN+rVV10 was typically 30 to 50% narrower than HSE06's, which may itself be too wide."], "structure": {"cell": {"a": 3.87, "b": 6.385, "c": 6.112, "beta": 96.4}, "sites": [["Pd", "2a", 0, 0, 0], ["Se", "2e", 0.4376, 0.25, 0.6696], ["O", "2e", 0.2926, 0.25, 0.9411], ["O", "4f", 0.2966, 0.5395, 0.2901]], "relaxed_in": "r²SCAN+rVV10", "starting_structure": "a measured one from the Crystallography Open Database"}, "values": {"conductivity_W_per_m_K": 4.0, "conductivity_by_axis_W_per_m_K": {"a": 5.3, "b": 5.0, "c": 1.6}, "isotopically_pure_conductivity_W_per_m_K": 4.0, "conductivity_in_100_nm_grains_W_per_m_K": 3.2, "conductivity_by_axis_within_one_100_nm_grain_W_per_m_K": {"a": 4.2, "b": 4.2, "c": 1.3}, "frequency_below_which_heat_is_carried_in_100_nm_grains_cm-1": {"50%": 61, "90%": 227}, "percent_of_heat_by_the_lowest_three_branches_in_100_nm_grains": 68, "lattice_thermal_diffusivity_mm2_per_s": 1.6, "isochoric_heat_capacity_MJ_per_m3_K": 2.54, "heat_carriers": {"median_free_path_nm": 17, "median_speed_km_per_s": 2.1, "median_lifetime_ps": 7.0, "percent_of_heat_capacity_that_carries_half_the_heat": 2.5}, "heat_carriers_along_the_best_direction": {"median_speed_km_per_s": 1.8, "median_lifetime_ps": 7.5, "percent_of_heat_capacity_that_carries_half_the_heat": 1.4}, "heat_carriers_along_the_worst_direction": {"median_speed_km_per_s": 1.2, "median_lifetime_ps": 8.5, "percent_of_heat_capacity_that_carries_half_the_heat": 0.75}, "frequency_below_which_heat_is_carried_cm-1": {"50%": 51, "90%": 208}, "percent_of_heat_by_frequency_cm-1": {"0 to 50": 49, "50 to 100": 28, "100 to 150": 9, "150 to 200": 5, "200 to 250": 3, "250 to 300": 2, "300 to 350": 1, "over 350": 4}, "percent_of_heat_by_branch": {"1": 30, "2": 19, "3": 24, "4": 6, "5": 3, "6": 2, "7 to 30": 15}, "modes_that_carry_the_most_heat": [{"branch": 3, "at": "q = (1/13, 0, 0)", "equivalent_wavevectors": 2, "frequency_cm-1": 22, "speed_km_per_s": 3.3, "lifetime_ps": 52, "percent_of_heat": 1.7}, {"branch": 1, "at": "q = (0, 1/9, 1/9)", "equivalent_wavevectors": 4, "frequency_cm-1": 9, "speed_km_per_s": 2.3, "lifetime_ps": 71, "percent_of_heat": 1.6}, {"branch": 3, "at": "q = (1/13, 1/9, 0)", "equivalent_wavevectors": 4, "frequency_cm-1": 30, "speed_km_per_s": 3.5, "lifetime_ps": 28, "percent_of_heat": 1.6}, {"branch": 3, "at": "q = (1/13, 0, −1/9)", "equivalent_wavevectors": 2, "frequency_cm-1": 22, "speed_km_per_s": 3.1, "lifetime_ps": 54, "percent_of_heat": 1.3}, {"branch": 3, "at": "q = (0, 1/9, 0)", "equivalent_wavevectors": 2, "frequency_cm-1": 21, "speed_km_per_s": 3.5, "lifetime_ps": 40, "percent_of_heat": 1.2}, {"branch": 1, "at": "q = (0, 1/9, 0)", "equivalent_wavevectors": 2, "frequency_cm-1": 10, "speed_km_per_s": 1.8, "lifetime_ps": 140, "percent_of_heat": 1.1}, {"branch": 2, "at": "q = (1/13, 0, 0)", "equivalent_wavevectors": 2, "frequency_cm-1": 13, "speed_km_per_s": 2.0, "lifetime_ps": 96, "percent_of_heat": 1.1}, {"branch": 1, "at": "q = (0, 2/9, 1/9)", "equivalent_wavevectors": 4, "frequency_cm-1": 22, "speed_km_per_s": 2.8, "lifetime_ps": 25, "percent_of_heat": 0.7}], "heat_capacity_weighted_anharmonic_linewidth_percent_of_frequency": 2.2, "cubic_forces_at_classical_thermal_displacements_percent_of_harmonic": 21, "four_phonon_percent_of_heat_carrying_phonons_scattering": 14, "tunnelling_percent_of_conductivity": 5}, "ground_state": {"method": "r²SCAN+rVV10", "program": "dft", "energy_above_hull_meV_per_atom": 5, "magnetic_order": "none"}, "notes_on_the_results": {"notes": ["The conductivity would be 18% higher without four-phonon scattering, and 5% lower in the relaxation-time approximation.", "Our own correction for the longest sound waves, which phono3py's mesh samples poorly, gives 7% of the conductivity.", "Tunnelling isn't calculated again for the mean values without four-phonon scattering, with one isotope of each element and in grains, but is held at 0.19 W/(m K).", "By the fitted force constants, the lowest optical mode at Γ is 102 cm⁻¹, with 67% of its kinetic energy on Pd, 18% on Se and 15% on O (14% on O2); and the lowest mode of the waves that double the cell, at q = (0, 0, 1/2), is 20 cm⁻¹, moving the atoms mostly along a, with 47% of its kinetic energy on Pd, 32% on Se and 21% on O (14% on O2). Under 40 cm⁻¹ the fit can be off by tens of cm⁻¹, and can hide a weak instability.", "A separate calculation of its harmonic spectrum, by frozen waves, found no imaginary mode at its own wavevectors."]}, "run_times": {"this_property": ["Drawing of randomly displaced supercells: 2 s on 4 vCPUs (AMD EPYC).", "r²SCAN+rVV10 single point, 146 runs: from 7 s (40 atoms, 2×2×2 k-mesh) to 33 s (50 atoms, 3×3×3 k-mesh) on 16 vCPUs (AMD EPYC), summing to 31 min.", "r²SCAN DFPT permittivity and Born charges with their ground state (10 atoms, 108 k-points, further k-points of its own for the field's response): 18 s on 16 vCPUs (AMD EPYC).", "phono3py and FourPhonon, phonon Boltzmann transport with three-phonon scattering and randomly sampled four-phonon processes, after a fit of force constants to given forces (10 atoms, 1,053 three-phonon q-points): 5.3 min on 16 vCPUs (AMD EPYC).", "Together these used 9.8 vCPU-hours."]}}